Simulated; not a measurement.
{"fragment": "CH3", "formula": "CH3", "face": "TiSi(210)", "about": "Part of a network of reactions for the thermal atomic layer deposition of TiSi on itself. The slab was cut from the crystal at rev-vdW-DF2's lattice (a = 6.520, b = 3.632, c = 4.994 Å), and is 8.2 Å thick, with its lowest 56% of atoms held and Si outermost. In rev-vdW-DF2 it had the lowest surface energy of 38 endings of 9 low-index faces that aren't polar, each in its smallest cell, at chemical potentials midway between those of the film's equilibria with its two neighbouring solids. In rev-vdW-DF2's tests of this slab with Cl, CO and an adatom, a finer k-mesh than the energies' moved an energy of adsorption by up to 0.005 eV (0.3%), a wider cell (where the site was the same) by 0.006 eV (0.4%), and more held layers by 0.03 eV (1.6%), where the percentages are of those energies' mean size.", "method": "Plane-wave PAW DFT. rev-vdW-DF2 made the structures and vibrations, from starts that learned potentials proposed, and r²SCAN+rVV10, optB88-vdW and RPBE are single points on those structures. optB88-vdW is close kin to rev-vdW-DF2, so their agreement shows little, and RPBE has no dispersion, so it binds large fragments too weakly. A star marks what is adsorbed. Each fragment is alone in its cell on a clean face, where a film that grows is crowded and rough. Energies are electronic, with no zero-point energy unless they say so. The slab is Ti32Si32, with its lowest 36 atoms held, in a cell of 0.97 nm² by 25 Å, with a dipole correction. Its k-mesh is 2×2 shifted for structures and 3×3 shifted for energies, which are extrapolated from a Gaussian smearing of 0.2 eV. Each energy had a search for lower electronic states. rev-vdW-DF2's also tested for a magnet, and the other methods have spin only where it found one. Free molecules and solids were relaxed in rev-vdW-DF2 too, in cells and meshes of their own, and each method has one cutoff for them and the slab. Atoms count as bonded within 1.22 times the sum of their covalent radii plus 0.1 Å, and hollows of different stacking aren't told apart. Wavenumbers are with the slab held still, so by the reduced mass the stretch of a bond to one of its atoms is too low, by up to about half where that atom is much the lighter.", "search": "The learned potential PET-MAD relaxed 32 starts, which were made by docking it at random sites. It then tried 16 changes to the lowest. Another learned potential relaxed 96 more starts. DFT relaxed 5 of the proposed structures.", "known_errors": ["Against 9 binding energies of H, O and small molecules on Ru, Rh and Ir, derived from measurements, the mean absolute error was 0.33 eV (29% of the mean size) in rev-vdW-DF2, 0.49 (43%) in r²SCAN+rVV10, 0.33 (29%) in optB88-vdW and 0.29 (25%) in RPBE. In rev-vdW-DF2, all of them were too strong. RPBE's error is mostly that of NH₃ and two alkanes, which it binds too weakly or not at all. In rev-vdW-DF2, 7 differences between them of over 0.2 eV (0.61 on average) were 25% off, and 100% had the right sign. So rev-vdW-DF2 missed our pass mark (0.2 eV and 25%, with differences under 50% off and 85% right in sign). Trends between faces are barely tested. No measured case had a halogen, a precursor or a large ligand, or was on Mo or a compound.", "A random 75 early fragments were searched again, about three times as hard and from another seed. In rev-vdW-DF2 that found a state over 0.1 eV lower (3% of a mean formation energy) in 6 of them, by at most 0.8 eV. The larger ones among them had had about 50 to 65 starts on PET-MAD, where later ones have 112."], "adsorption_energy_eV": {"reaction": "CH3(g) → CH3*", "unpaired_electrons_in_the_gas": 1, "rev-vdW-DF2": -2.07, "r²SCAN+rVV10": -1.92, "optB88-vdW": -1.98, "RPBE": -1.43, "range": "0.64 eV, 35% of their mean size (0.15 eV without RPBE)", "signs": "agree"}, "formation_energy_eV": {"reaction": "CH4(g) → CH3* + 0.5 H2(g)", "rev-vdW-DF2": 0.39, "r²SCAN+rVV10": 0.42, "optB88-vdW": 0.43, "RPBE": 0.94, "range": "0.55 eV, 101% of their mean size (0.04 eV without RPBE)", "signs": "agree"}, "desorption": {"about": "Whole, by detailed balance with an ideal gas, assuming that every collision sticks with no barrier, on 15 sites a nm². It may react sooner. The adsorbate's atoms vibrate harmonically on a rigid slab, with imaginary modes and those under 50 cm⁻¹ raised to that, which understates the entropy of what is loosely bound.", "°C": [200, 300, 400], "rev-vdW-DF2_zero_point_change_on_adsorbing_eV": 0.14, "free_energy_of_adsorption_at_10_Pa_eV": {"rev-vdW-DF2": [-0.78, -0.53, -0.28], "r²SCAN+rVV10": [-0.64, -0.39, -0.14], "optB88-vdW": [-0.7, -0.45, -0.2], "RPBE": [-0.15, 0.1, 0.35]}, "log10_rate_constant_per_s": {"rev-vdW-DF2": [-4.0, -0.4, 2.1], "r²SCAN+rVV10": [-2.5, 0.9, 3.2], "optB88-vdW": [-3.1, 0.3, 2.8], "RPBE": [2.8, 5.2, 6.9], "range": [6.8, 5.6, 4.8], "range_without_RPBE": [1.5, 1.3, 1.1]}}, "in_rev-vdW-DF2": {"bonded": "C to 1 Si and 2 Ti; H to 1 Ti", "bonds_to_the_slab_Å": {"C1–Si(s)": [2.01], "C1–Ti(s)": [2.53, 2.57], "H4–Ti(s)": [2.14]}, "own_bonds_Å": {"C1–H2": 1.1, "C1–H3": 1.12, "C1–H4": 1.13}, "bader_charge_e": -0.69, "bader_charges_e": {"C1": -0.72, "H2": 0.07, "H3": -0.02, "H4": -0.01}, "work_function_eV": {"clean": 4.59, "with_it": 4.16}, "d_band_centre_of_the_bonded_atoms_when_clean_eV": 1.05, "largest_move_of_a_slab_atom_Å": 0.12, "wavenumbers_cm-1": "204 224 374 426 654 781 1247 1325 1432 2645 2746 2965", "poses_and_their_eV_above_it_on_the_structures_mesh": [["C to 1 Si and 2 Ti; H to 1 Ti", 0.0], ["C to 1 Si and 1 Ti; H to 1 Ti", 0.04], ["C to 2 Ti", 0.31], ["C to 1 Ti", 0.41]], "structure_Å": "C1 0.00 0.00 1.28; H2 0.38 0.54 2.17; H3 -1.04 -0.31 1.58; H4 0.61 -0.95 1.29; Ti(s) 0.95 -1.14 -0.82; Ti(s) -1.88 0.13 -0.41; Si(s) 0.26 1.50 -0.03"}, "run_times": ["a search for a fragment's poses with the learned potential PET-MAD (68 atoms): 109 s on 16 vCPUs (AMD EPYC).", "relaxations with a learned potential, and not DFT (68 atoms): 11 s on one shared H100.", "rev-vdW-DF2 relaxation of a slab, 6 runs (64 to 68 atoms): 41 to 67 s each on 16 vCPUs (AMD EPYC, Intel Xeon).", "rev-vdW-DF2 single point on a slab, with a search for lower electronic states, 4 runs (64 to 68 atoms): 60 to 251 s each on 16 vCPUs (AMD EPYC, Intel Xeon).", "r²SCAN+rVV10 single point on a slab, with a search for lower electronic states, 2 runs (64 to 68 atoms): 344 to 346 s each on 16 vCPUs (Intel Xeon).", "optB88-vdW single point on a slab, with a search for lower electronic states, 2 runs (64 to 68 atoms): 38 to 72 s each on 16 vCPUs (AMD EPYC, Intel Xeon).", "RPBE single point on a slab, with a search for lower electronic states, 2 runs (64 to 68 atoms): 23 to 32 s each on 16 vCPUs (AMD EPYC, Intel Xeon).", "rev-vdW-DF2 force constants of an adsorbate by finite differences in the DFT code (68 atoms): 783 s on 16 vCPUs (Intel Xeon)."]}